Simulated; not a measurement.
{"formula": "CuAu2Br6", "space_group": "P2_1/c", "property": "magnetic ground state among collinear orders", "method": {"name": "r²SCAN+rVV10", "program": "dft", "known_error": "On oxides and halides that come out as metals without a U in our tests, it told rightly whether a magnet has a net moment or is an antiferromagnet in 25 of 44, and gave moments to 32 of 38 that have no magnetic order. Its competing phases and elements may have used any of our builds. Put on one zero, their energies agreed within 0.13 meV per atom in nine of ten, but about one magnetic run in fifty ended in another state."}, "notes": ["The moments are spins alone, and a site's is that within a sphere whose radius is about 0.4 of its atom's shortest bond.", "A label such as Br1 counts that element's sites, in the structure's order.", "The values with spin–orbit coupling rest on a further run, with no atom moved and the spins started along c. All the others leave it out.", "r²SCAN binds monovalent Cu in halides too weakly against divalent Cu and the metal, by 0.3 to 0.5 eV for each Cu atom in our tests against measurement. So it makes the real CuCl, CuBr and CuI unstable, and halides with less Cu too stable.", "Without a U, r²SCAN+rVV10 can turn an insulating oxide or halide with moments into a metal.", "r²SCAN+rVV10 can give a metal moments that are too large, or that the real one lacks, and can choose the wrong order."], "caution": "Some of these results are doubtful; see the notes after them.", "structure": {"cell": {"a": 6.436, "b": 6.811, "c": 12.044, "beta": 113.55}, "sites": [["Cu", "2a", 0, 0, 0], ["Au", "4e", 0.3284, 0.1375, 0.8308], ["Br", "4e", 0.1028, 0.1926, 0.4351], ["Br", "4e", 0.2164, 0.677, 0.4091], ["Br", "4e", 0.4235, 0.0365, 0.2619]], "relaxed_in": "r²SCAN+rVV10", "starting_structure": "a calculated one from the Alexandria database"}, "values": {"magnetic_order": "antiferromagnetic", "kind_of_order_is_decided_in_this_method": false, "net_moment_μB_per_formula_unit": 0.0, "site_moments_μB": {"Cu": [0.47, -0.47], "Br1": [0.09, -0.09], "Br2": [0.09, -0.09]}, "with_spin_orbit": {"sizes_of_spin_moments_μB": {"Cu": 0.47}}, "without_it_on_the_same_k_points": {"sizes_of_spin_moments_μB": {"Cu": 0.47}}, "list_of_orders": [{"order": "spins opposed in all of the Cu–Cu pairs at 6.44 Å, none at 6.81 Å and none at 6.92 Å", "energy_meV_per_magnetic_atom": -1.9}, {"order": "the ground state's order (spins opposed in none of the Cu–Cu pairs at 6.44 Å, none at 6.81 Å and all at 6.92 Å)", "energy_meV_per_magnetic_atom": -1.7}, {"order": "spins opposed in all of the Cu–Cu pairs at 6.44 Å, all at 6.81 Å and half at 6.92 Å", "energy_meV_per_magnetic_atom": -1.6}, {"order": "spins opposed in none of the Cu–Cu pairs at 6.44 Å, none at 6.81 Å and half at 6.92 Å", "energy_meV_per_magnetic_atom": -1.2}, {"order": "parallel spins", "energy_meV_per_magnetic_atom": 0}]}, "ground_state": {"method": "r²SCAN+rVV10", "program": "dft", "energy_above_hull_meV_per_atom": 23}, "notes_on_the_results": {"notes": ["By their coarse meshes of k-points, the list's energies can be several meV off.", "The magnetic order is undecided, since the lowest states are too close to rank with confidence. One of them has a net moment of 1.0 μB per formula unit, and the values are for another. Spins are parallel out to 6.81 Å, and opposed in all of the Cu–Cu pairs at 6.92 Å and in all at 7.64 Å. The spins form alternating (001) layers, 5.5 Å apart. With its spins parallel, the net moment is 1.00 μB per formula unit, which counts the spin outside the spheres too.", "This is the lowest state found from 18 collinear starts. The list's distances and energies, per Cu, are from rougher runs with fewer k-points, on the structure relaxed from parallel spins. With the two compared states relaxed and with the full k-points, this state lies 2.2 meV per Cu below parallel spins. The order that is lowest in the list has no final run to set against this one, so the pattern of the opposed spins is in doubt. The list leaves out further states, from −0.9 up."]}}